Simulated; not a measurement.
{"formula": "CsCaICl2", "space_group": "P4/mmm", "property": "orbital make-up of the electronic states", "method": {"name": "r²SCAN+rVV10, with Löwdin's projections of the states", "program": "our DFT code", "known_error": "In our tests on 61 crystals, our DFT code and VASP agreed within 0.05 eV on a centre and 1 point on a share nine times in ten, but another choice of orbitals often changes a share by 10 to 60% of itself, and typically moves a centre by 0.1 eV, or by 0.3 for an early metal's d and 0.7 for a metal's p."}, "notes": ["Our DFT code projects the states on free atoms' orbitals, made orthogonal by Löwdin's method, and our own script averages over energy, so counts and shares are approximate.", "A shell's centre is the mean energy of the middle 80% of its filled states, over all its element's atoms, and its marks are the means around their 10% and 90% points. Its count includes its share of the bonds, so a formally empty shell has one too.", "Energies are from the valence-band top, and states are counted down to −17 eV. A shell may have gaps between its marks, so its centre is a mean and needn't be a level. Weight in a distant band can pull a mark far out, and the centre too.", "The shares of the highest filled and the lowest empty state are means over any states that are degenerate with them. Those within 0.3 eV can differ, since a flatter band nearby can outweigh that state.", "The rest of the states lies in shells that aren't named, such as most elements' outer s, or in no orbital, as between the atoms. Most metals' empty p shells aren't projected on, so their neighbours' counts and shares take in part of that weight.", "The empty d shell of Ca is projected on for the shares, and not for the counts.", "The empty d shell of Cs isn't projected on, so the other atoms' shares take in part of that weight.", "The d shell of Ca is wide enough to take in part of the neighbours' states, so its weight in the filled states can be too high.", "These states are calculated without spin–orbit coupling, which would split Cs 5p and I 5p.", "The remaining notes are on the crystal's structure and ground state.", "The gap of a halide in r²SCAN+rVV10 is typically 25 to 35% too narrow, by our tests.", "With spin–orbit coupling a gap in r²SCAN+rVV10 is usually too narrow, so it needn't be nearer the real one than the gap without."], "structure": {"cell": {"a": 5.407, "c": 6.138}, "sites": [["Cs", "1a", 0, 0, 0], ["Ca", "1d", 0.5, 0.5, 0.5], ["I", "1c", 0.5, 0.5, 0], ["Cl", "2e", 0, 0.5, 0.5]], "relaxed_in": "r²SCAN+rVV10", "starting_structure": "a calculated one from the Alexandria database"}, "values": {"filled_shells": {"Cs 5p": {"electrons_per_atom": 6.0, "centre_eV": -6.65, "lower_mark_eV": -6.7, "upper_mark_eV": -6.6}, "I 5p": {"electrons_per_atom": 5.7, "centre_eV": -0.72, "lower_mark_eV": -1.8, "upper_mark_eV": -0.2}, "Cl 3p": {"electrons_per_atom": 5.8, "centre_eV": -1.48, "lower_mark_eV": -2.3, "upper_mark_eV": -0.6}}, "shares_within_0.3_eV_of_the_valence_band_top_percent": {"I 5p": 74, "Cl 3p": 23, "Ca 3d": 1, "the rest": 2}, "shares_within_0.3_eV_of_the_conduction_band_bottom_percent": {"Ca 3d": 82, "Cl 3p": 1, "the rest": 17}, "shares_of_the_highest_filled_state_percent": {"I 5p": 71, "Cl 3p": 27, "the rest": 2}, "shares_of_the_lowest_empty_state_percent": {"Ca 3d": 83, "the rest": 17}}, "ground_state": {"method": "r²SCAN+rVV10", "program": "our DFT code", "energy_above_hull_meV_per_atom": 43, "magnetic_order": "none"}, "notes_on_the_results": {"notes": ["The highest energy at which Cs 5p holds most of the states is −6.56 eV, and the next band begins 3.50 eV above that."]}, "run_times": {"this_property": ["Our DFT code, r²SCAN+rVV10 single point with density of states, 2 runs (5 atoms, 100 k-points, 900-point k-mesh for the density of states): 8 to 14 s each on 16 vCPUs (Intel Xeon).", "Of these, the runs added for the analysis of the shells (methods run: r²SCAN+rVV10) used 2.1 vCPU-minutes.", "Of these, the runs added for the analysis of the band edges (methods run: r²SCAN+rVV10) used 3.7 vCPU-minutes.", "A calculation may also rest on runs that weren't added for it."]}}